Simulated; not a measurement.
{"formula": "Sr3InN", "space_group": "Pm-3m", "property": "magnetic ground state among collinear orders", "method": {"name": "r²SCAN+rVV10", "program": "dft", "known_error": "On metals with no moment on V to Ni or in an f shell in our tests, it told rightly whether a magnet has a net moment or is an antiferromagnet in 4 of 7, gave moments to 7 of 18 that have no magnetic order, and made weak magnets' moments several times too large. Its competing phases and elements may have used any of our builds. Put on one zero, their energies agreed within 0.13 meV per atom in nine of ten, but about one magnetic run in fifty ended in another state."}, "notes": ["The moments are spins alone, and a site's is that within a sphere whose radius is about 0.4 of its atom's shortest bond.", "r²SCAN+rVV10 can give a metal moments that are too large, or that the real one lacks, and can choose the wrong order."], "caution": "Some of these results are doubtful; see the notes after them.", "structure": {"cell": {"a": 5.256}, "sites": [["Sr", "3c", 0, 0.5, 0.5], ["In", "1a", 0, 0, 0], ["N", "1b", 0.5, 0.5, 0.5]], "relaxed_in": "r²SCAN+rVV10", "starting_structure": "a calculated one from the Alexandria database"}, "values": {"magnetic_order": "antiferromagnetic", "kind_of_order_is_decided_in_this_method": true, "net_moment_μB_per_formula_unit": 0.0, "site_moments_μB": {"In": [0.49, -0.49]}, "list_of_orders": [{"order": "the ground state's order (spins opposed in 1/3 of the In–In pairs at 5.25 Å)", "energy_meV_per_magnetic_atom": -19.9}, {"order": "parallel spins (0.6 μB on In)", "energy_meV_per_magnetic_atom": 0}, {"order": "spins opposed in 2/3 of the In–In pairs at 5.25 Å", "energy_meV_per_magnetic_atom": 7.0}, {"order": "spins opposed in all of the In–In pairs at 5.25 Å (0.3 μB on In)", "energy_meV_per_magnetic_atom": 18.4}]}, "ground_state": {"method": "r²SCAN+rVV10", "program": "dft", "energy_above_hull_meV_per_atom": 52}, "notes_on_the_results": {"notes": ["By their coarse meshes of k-points, the list's energies can be several meV off.", "Spins are opposed in 1/3 of the In–In pairs at 5.26 Å and in 2/3 at 7.43 Å. The spins form alternating (100) layers, 5.3 Å apart.", "This is the lowest state found from five collinear starts. The list's distances and energies, per In, are from rougher runs with fewer k-points, on the structure relaxed from parallel spins. With the two compared states relaxed and with the full k-points, this state lies 19.3 meV per In below parallel spins. The list leaves out the state without moments, which lies at +22.", "In its magnetic order, a distortion strains the crystal by up to 1.2%, which is averaged out in the structure that is given."]}}